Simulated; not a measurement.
{"formula": "MgPd2PtB", "space_group": "P4/mmm", "property": "optical response and colour of a metal", "method": {"name": "r²SCAN", "program": "dft", "known_error": "In our tests on 21 metals, its reflectance near 633 nm missed the measured one by 4 percentage points in the median, but by 19 to 28 in copper, TiN and AuAl₂, and in an earlier test by 38 in VN."}, "notes": ["The spectrum is that of independent particles, without local fields or spin–orbit coupling. The free electrons' damping isn't calculated, but taken as 0.1 eV. The transitions between bands are smeared by 0.1 eV, and their lifetimes, which would smooth peaks and dips, are left out.", "A reflectance is a flat surface's at normal incidence, and the colour is that of its mirror reflection in daylight. They and ε are means over polarisations. The film is free-standing and has that mean ε, and the sunlight is AM1.5G. The sphere is far smaller than the wavelength, and a value for a range is a mean over photon energy.", "The lowest plasmon is taken as the first energy at which ε₁ rises through zero with an ε₂ under 2, or under 5 if that zero is sharp. The strongest peak of energy loss can lie far higher. Over 8 eV ε₁ often grazes zero, so the plasmon can be many eV wide, and another zero could have counted. Its energy hasn't been tested against measurement."], "structure": {"cell": {"a": 4.188, "c": 4.119}, "sites": [["Mg", "1a", 0, 0, 0], ["Pd", "2e", 0, 0.5, 0.5], ["Pt", "1c", 0.5, 0.5, 0], ["B", "1d", 0.5, 0.5, 0.5]], "relaxed_in": "r²SCAN", "starting_structure": "a calculated one, made by putting other elements into a structure from the Materials Project or the Crystallography Open Database and relaxing it with the learned potential PET-OMat"}, "values": {"unscreened_plasma_energy_of_free_electrons_eV": 4.64, "polarisation_of_plasmon_and_onset": "none, as they are those of the mean ε", "lowest_plasmon_eV": 15.17, "interband_onset_eV": null, "reflectance_percent": {"450 nm": 54, "550 nm": 65, "633 nm": 62, "650 nm": 61}, "permittivity_at_633_nm": {"ε1": -2.6, "ε2": 31}, "interband_ε2": {"0.5 eV": 29, "0.75 eV": 18, "1 eV": 15, "1.25 eV": 14, "1.5 eV": 22, "2 eV": 30, "3 eV": 9.1, "5 eV": 4.7}, "plasmonic_quality_−ε1/ε2_at_633_nm": 0.08, "colour_CIELAB": {"L*": 84, "a*": -4, "b*": 9, "C*": 10}, "sunlight_absorbed_by_an_opaque_piece_percent": 42, "daylight_through_a_10_nm_film_percent": 21, "width_of_hyperbolic_range_eV": 0.0, "absorption_of_a_small_sphere_in_water_um2_per_um3": {"400 to 700 nm": 19, "700 to 1350 nm": 5.7}, "mean_interband_ε2_from_800_to_2500_nm": 18}, "ground_state": {"method": "r²SCAN", "program": "dft", "energy_above_hull_meV_per_atom": 80, "magnetic_order": "none"}, "notes_on_the_results": {"notes": ["The mean ε₁ first rises through zero at 1.10 eV, but with an ε₂ of 16 that is too damped to count as a plasmon. The lowest zero that is sharp, or has little loss, is the plasmon at 15.17 eV.", "Up to 8 eV, the mean ε₂ of the transitions between bands has a local peak of 31 at 1.9 eV. It is already over 1 at 0.3 eV, the lowest energy that is looked at, so no onset is given. A clear window, in which it stays under 1 just above the plasmon, is looked for only where the plasmon lies under 5 eV.", "At 633 nm, by axis, ε is −4.0 + 30i across c and 0.12 + 35i along c.", "The absorption of a small sphere of it in water has no strong, clear peak between 0.5 and 5 eV, but rises to 62 μm² per μm³ by 5 eV. The sphere's plasmon needs ε₁ near −3.5 and a small ε₂.", "From 0.95 eV to 1.18 eV, ε₁ is negative for one polarisation and positive for another, and that is the widest of several such stretches. But to count as hyperbolic it has to be larger in size than ε₂ in both, and no such range is 0.05 eV wide. Within that stretch it comes nearest at 1.04 eV, where ε is −5.9 + 18i across c and 5.3 + 15i along c."]}, "run_times": {"this_property": ["r²SCAN single point with independent-particle optics (5 atoms, 864 k-points, 38 empty bands): 2.7 min on 4 vCPUs (AMD EPYC)."]}}